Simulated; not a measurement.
{"formula": "KOsF8", "space_group": "P4/nmm", "property": "refractive index and optical absorption", "method": {"name": "r²SCAN by independent particles, moved to HSE06's gap, without excitons, local fields, phonons or spin–orbit coupling", "program": "dft", "known_error": "We have no test on magnets, and in our tests on 54 other crystals with direct gaps over 1.2 eV, it missed the refractive index measured below the gap by 3% on average."}, "notes": ["Spin–orbit coupling, which is left out, may change the gap and this spectrum.", "The onsets share the error of HSE06's gap. In our one test on a magnet of a 4d or 5d metal HSE06's gap was about 2 eV wider than the measured one, and in 44 magnetic insulators of 3d metals it missed by 0.7 eV on average.", "The remaining notes are on the crystal's structure and ground state.", "The magnetic orders were compared without spin–orbit coupling, which is strong on Os, and can change which is lowest.", "r²SCAN can choose the wrong magnetic order, or give one to a crystal that really has none."], "caution": "Some of these results are doubtful; see the notes after them.", "values": {"refractive_index_at_long_wavelengths": 1.72, "electronic_permittivity": 2.96, "refractive_index_at_589_nm": 1.76, "refractive_index_at_589_nm_by_polarisation": {"across c": 1.77, "along c": 1.74}, "birefringence_at_long_wavelengths": 0.041, "birefringence_at_589_nm": 0.026, "abbe_number": 19, "onset_of_direct_absorption_at_1_per_μm_eV": 2.88, "onset_above_band_gap_eV": 0.02, "onset_of_direct_absorption_at_10_per_μm_eV": 2.9, "direct_absorption_at_589_nm_per_μm": 0, "efficiency_of_an_ideal_solar_cell_0.5_μm_thick_by_direct_absorption_percent": 1.3}, "structure": {"origin_choice": 2, "cell": {"a": 7.34, "c": 4.931}, "sites": [["K", "2a", 0.75, 0.25, 0], ["Os", "2c", 0.25, 0.25, 0.3884], ["F", "8i", 0.25, 0.0303, 0.5896], ["F", "8j", 0.0955, 0.0955, 0.1787]], "relaxed_in": "r²SCAN", "starting_structure": "a guess, made by putting other elements into another crystal's structure, and relaxing or resizing it with learned potentials"}, "ground_state": {"method": "r²SCAN", "program": "dft", "energy_above_hull_meV_per_atom": 0, "magnetic_order": "antiferromagnetic"}, "notes_on_the_results": {"notes": ["Every transition is moved up by 1.47 eV, which makes the least direct gap 2.88 eV, as in HSE06. That is also its band gap, to within 0.02 eV.", "The transition across r²SCAN's least direct gap is weak: its Kane energy 2|p|²/m is 0.03 eV, as a mean over polarisations (0.00 across c and 0.09 along c). That is summed over the 2 transitions within about 0.03 eV of the lowest. The first transition at that point whose mean Kane energy is 1 eV or more lies 2.61 eV higher. But absorption is strong just above that gap, so the transition across the least direct gap doesn't describe the edge.", "Some polarisation reaches 1 per μm at 2.88 eV, and each has done so by 3.94 eV. But they don't all reach it at once until 4.17 eV. By axis, it is first reached at 3.94 eV across c and 2.88 eV along c.", "Up to 10 eV, the mean ε₂, smoothed by 0.1 eV, has 5 peaks, of which the lowest in energy and the most prominent are 0.93 at 4.7 eV, 2.8 at 5.6 eV, 4.3 at 8.6 eV and 4.9 at 9.5 eV.", "Sunlight (AM1.5G) offers 2.6 mA/cm² above the band gap of 2.87 eV, of which a film 500 nm thick on a mirror, with no reflection at its front, absorbs 0.6. With only the radiative loss of a perfect absorber with that gap, a film's efficiency would be 1.3%. That is as uncertain as the absorption near the edge.", "The shift exceeds the gap that it corrects, so the strength of the absorption near the edge is uncertain. Where that absorption is strong, the index is uncertain too, even at long wavelengths. In a magnet one shift for all transitions is crude, and those within an ion's own shell, which colour many such crystals, are missing. If p, d or f levels of Os form a band edge, spin–orbit coupling mixes them, which can brighten a weak or forbidden transition, though not one that parity forbids, and can shrink the spread between polarisations.", "The remaining notes are on the crystal's structure and ground state.", "Without a U, the gap in r²SCAN of a compound with moments on an open d shell can be several times too narrow."]}, "run_times": {"this_property": ["HSE06 single point with band energies (40 atoms, 3×3×3 k-mesh, bands at 6 k-points, spin-polarised): 2.9 min on 32 vCPUs (Intel Xeon).", "r²SCAN single point with independent-particle optics (40 atoms, 72 k-points, 298 bands, k·p interpolation between the k-points, spin-polarised): 2.8 min on 16 vCPUs (Intel Xeon).", "r²SCAN single point with independent-particle optics (40 atoms, 72 k-points, 1 k-point for the optics, 71 empty bands, spin-polarised): 46 s on 16 vCPUs (Intel Xeon).", "Together these used 2.5 vCPU-hours."]}}